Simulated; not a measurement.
{"formula": "SrCaPt2Zn2", "space_group": "P-3m1", "property": "relaxed structure and formation energy", "method": {"name": "r²SCAN", "program": "our DFT code", "known_error": "On alloys and other crystals with few anions or none in our tests, it missed measured formation enthalpies by 0.05 eV per atom and volumes by 1.5% on average. Its competing phases and elements may have used any of our builds. Put on one zero, their energies agreed within 0.13 meV per atom in nine of ten, but about one magnetic run in fifty ended in another state."}, "notes": ["A learned potential took the relaxation's first steps, and DFT finished it. No distortion of lower symmetry was looked for, except any that an order of spins or orbitals brings, so the crystal may be unstable against one.", "The values with spin–orbit coupling rest on a further run, with no atom moved. All the others leave it out. In our tests on six compounds, our DFT code and VASP differed by 0.01 eV per atom on average in the coupling's effect on the formation energy.", "The hull is built from a list of measured and predicted phases of these elements, in the same method. Most of those were relaxed by a learned potential and then loosely by DFT, which in a few left the potential's cell as it was.", "In our tests the cohesive energies of 22 transition metals missed by 0.4 eV per atom on average, and a compound carries its elements' errors in proportion.", "The states at the Fermi level are averaged over about 0.1 eV.", "The formation energy is relative to fcc Sr (ferromagnetic in r²SCAN, unlike the real metal; the moments lower that metal by about 8 meV per Sr atom), fcc Ca, fcc Pt and hcp Zn.", "Our list of phases has no other structure of this formula, so none was compared."], "structure": {"cell": {"a": 4.36, "c": 8.015}, "sites": [["Sr", "1a", 0, 0, 0], ["Ca", "1b", 0, 0, 0.5], ["Pt", "2d", "1/3", "2/3", 0.2707], ["Zn", "2d", "1/3", "2/3", 0.7251]], "relaxed_in": "r²SCAN", "before_relaxation": {"source": "a calculated one from the Alexandria database", "space_group": "P-3m1", "cell": {"a": 4.407, "c": 8.038}, "sites": [["Sr", "1a", 0, 0, 0], ["Ca", "1b", 0, 0, 0.5], ["Pt", "2d", "1/3", "2/3", 0.2695], ["Zn", "2d", "1/3", "2/3", 0.7255]]}}, "values": {"formation_energy_eV_per_atom": -0.794, "energy_above_hull_meV_per_atom": 26, "cohesive_energy_eV_per_atom": 3.82, "band_gap_eV": 0.0, "states_at_fermi_level_per_eV_per_atom": 0.35, "unenhanced_sommerfeld_coefficient_mJ_per_K2_per_mol_of_atoms": 0.83, "density_g_per_cm3": 8.16, "volume_Å3_per_atom": 21.99, "magnetic_order": "none", "formation_energy_with_spin_orbit_eV_per_atom": -0.759, "band_gap_with_spin_orbit_eV": 0.0, "states_at_fermi_level_with_spin_orbit_per_eV_per_atom": 0.36, "dimensions_of_bonding": 3, "is_polar": false, "nearest_neighbours_Å": {"Pt–Zn": 2.52, "Ca–Zn": 3.1, "Sr–Pt": 3.32}, "neighbours": {"Sr": "6 Pt at 3.32 Å and 6 Zn at 3.35 Å", "Ca": "6 Zn at 3.10 Å and 6 Pt at 3.12 Å", "Pt": "3 Zn at 2.52 Å, 3 Ca at 3.12 Å and 3 Sr at 3.32 Å", "Zn": "3 Pt at 2.52 Å, 3 Ca at 3.10 Å and 3 Sr at 3.35 Å"}, "lowest_mixture_of_other_formulas": [{"formula": "CaPtZn", "space_group": "Pnma", "share_of_atoms": 0.5, "formation_energy_eV_per_atom": -0.862, "structure_is_by_analogy": true}, {"formula": "SrPtZn", "space_group": "P6_3/mmc", "share_of_atoms": 0.5, "formation_energy_eV_per_atom": -0.778, "structure_is_from": "Alexandria"}], "energy_above_that_mixture_meV_per_atom": 26}, "notes_on_the_results": {"notes": ["No lower state came from starting with parallel spins."]}, "run_times": {"relaxation_and_ground_state": ["The learned potential PET-MAD, first guess at the structure, which DFT may not use (6 atoms): 14 s on 4 vCPUs (Intel Xeon).", "Our DFT code, r²SCAN single point, 5 runs (6 atoms): from 5 s (288 k-points, light settings) to 10 s (288 k-points, spin-polarised, light settings) on 4 vCPUs (AMD EPYC), summing to 41 s.", "Our DFT code, r²SCAN relaxation (6 atoms, 375 k-points, 6 steps): 16 s on 4 vCPUs (AMD EPYC).", "Our DFT code, r²SCAN single point with band energies (6 atoms, 405 k-points, bands at 208 k-points): 11 s on 4 vCPUs (AMD EPYC).", "Our DFT code, r²SCAN single point with density of states (6 atoms, 196 k-points, 1,568-point k-mesh for the density of states): 13 s on 4 vCPUs (AMD EPYC).", "Our DFT code, r²SCAN+SOC single point with density of states (6 atoms, 196 k-points, 1,568-point k-mesh for the density of states): 16 s on 16 vCPUs (AMD EPYC).", "Together these used 11 vCPU-minutes."]}}